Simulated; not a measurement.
{"formula": "SiP", "space_group": "Cmc2_1", "property": "the band gap in LAK, TASK, mTASK or HLE17, semilocal stand-ins for a hybrid", "method": {"name": "a meta-GGA made for gaps, starting from the crystal as relaxed in r²SCAN+rVV10", "program": "VASP 6.6.1", "settings": {"functional": "TASK"}, "run_in": "TASK", "in_general": "Each meta-GGA is self-consistent on the ground state's structure and magnetic order, without spin–orbit coupling. Against measured gaps, our mean signed errors for s–p semiconductors and for insulators over 4.5 eV were: TASK +0.1 and −0.5 eV, mTASK +0.4 and +0.5, LAK −0.2 and −2.4, HLE17 −0.3 and −1.7, and r²SCAN −0.6 and −2.5. All were low for oxides with empty d shells, and TASK averaged −0.7 in oxides and fluorides. VASP gives the levels, and our own scripts find the band edges. Any check in GPAW calls Libxc through a wrapper of our own for LAK and HLE17, and makes some of its PAW files afresh."}, "structure": {"cell": {"a": 3.518, "b": 20.508, "c": 13.827}, "sites": [["Si", "4a", 0, 0.0599, 0], ["Si", "4a", 0, 0.1707, 0.0416], ["Si", "4a", 0, 0.2021, 0.6129], ["Si", "4a", 0, 0.205, 0.4438], ["Si", "4a", 0, 0.4326, 0.9288], ["Si", "4a", 0, 0.4356, 0.0981], ["P", "4a", 0, 0.0004, 0.6401], ["P", "4a", 0, 0.1138, 0.3521], ["P", "4a", 0, 0.2311, 0.9018], ["P", "4a", 0, 0.3106, 0.6423], ["P", "4a", 0, 0.3444, 0.1897], ["P", "4a", 0, 0.4589, 0.3993]], "relaxed_in": "r²SCAN+rVV10", "starting_structure": "a measured one from the Crystallography Open Database"}, "values": {"band_gap_in_TASK_in_eV": 1.84, "excess_of_the_least_direct_gap_over_the_band_gap_in_TASK_in_eV": 0.11}, "notes_on_the_results": {"notes": ["Band gap in TASK, by VASP, on the structure that r²SCAN+rVV10 gave: 1.84 eV, indirect, from a point near k = (0.05, 0, 0) to the zone-boundary point k = (0, 1, 0). The least direct gap is 1.95 eV, at a point near k = (0, 0.33, 0). Here k is in the reciprocal axes of the conventional cell.", "Band gap in r²SCAN+rVV10 itself, by our DFT code in the ground state: 1.41 eV, indirect, from a point near k = (0.07, 0.11, 0) to a point near k = (0.36, 0.93, 0)."]}, "run_times": {"this_calculation": ["VASP, TASK ground state and band-edge search (24 atoms, 20 k-points): 17 min on 16 vCPUs (AMD EPYC)."]}}